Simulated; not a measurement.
{"film": "densified amorphous SiO₂", "guest": "Cs", "method": "Plane-wave PAW DFT in our DFT code, at Γ, in fixed periodic cells with one added atom of the guest. Many starts were proposed by a learned potential, and r²SCAN found every structure here, with a cutoff of 330 eV, coarse grids and a held total spin. Energies are single points at those structures, with a free spin and the program's search for lower electronic states, in r²SCAN, r²SCAN+rVV10 and PBEsol at 570 eV, and in HSE06 and DD-PBE0 at 510 eV. (The cutoffs are smooth, and the program's warnings quote their upper ends, 10% higher.) Another method may prefer another site, spin or path than r²SCAN's. DD-PBE0 is PBE0 with 1/ε∞ of exact exchange, here 0.43. A full shell with a wide gap was tested for a magnetic state only in r²SCAN. There is no spin–orbit coupling, and no thermal or zero-point term. A cell's highest filled and lowest empty Kohn–Sham levels are given where they lie at the guest, shifted for its images, which can put them outside the gap.", "cells": "The film is modelled by 5 periodic cells, with no surface, which were chosen from 12 for a low energy and a wide gap. Each was built from chosen groups, with no dangling bond, by Wooten, Winer and Weaire's bond switching on our own rough springs, at a chosen 2.7 g/cm³, so its chemistry is assumed, and a deposited film has more defects. The learned potential PET-MAD-S 1.6 then relaxed each, with or without a brief anneal, and kept whichever of 40 or more local disturbances lowered it, and r²SCAN+rVV10 relaxed it to zero stress. This record uses 2 of them.", "check_against_measurements": "We found no measured energy of solution or charge level to check these against. Ten ions' bonds in silica, two silicate glasses and As₂Se₃ were a mean of 3.7% from those in X-ray absorption, and mostly too long, which missed our mark of 3%. The measured ions have compensating charges nearby, which these lack, and six are in a glass of another composition.", "known_errors": "Cells scatter by a median 0.14 eV, and in 10 trials another seed's first search moved the stablest energy by a mean of 0.15 eV (each about 6% of a typical one), and at worst by 0.65 eV. In cells four times as large, 9 energies at charge +1 moved by a mean of 0.02 eV (about 1%), 16 at +2 by 0.10 eV (2%), and 10 at higher charges by 0.25 eV (5%), and at worst by 0.53 eV. About a tenth of charged sites have a potential that is centred away from the guest, and can be further off. VASP's r²SCAN, at the same structures, differed from 21 energies of solution by a mean of 0.04 eV (1.5%). A search twice as hard found a site over 0.1 eV lower for 16 of 81 charges, and ended that much higher for 3. Real films have rarer and deeper sites, and other defects, than a few small cells do, and their density may differ.", "film_alone": {"atoms_in_a_cell": {"Si": 40, "O": 80}, "density_g_per_cm3": 2.57, "r²SCAN_permittivity_at_Γ_as_a_median_of_three_cells": {"static": 4.32, "optical": 2.33}, "gap_at_Γ_eV": {"r²SCAN": 6.37, "r²SCAN+rVV10": 6.26, "PBEsol": 5.62, "HSE06": 7.54, "DD-PBE0": 10.23}}, "definitions": "An energy of solution is that of moving one atom from its own crystal (bcc Cs, relaxed in each semilocal method on a dense mesh), or from the vacuum, to the lowest site found in a cell. Any electrons go to or from the middle of that method's gap. A real contact sets another Fermi level, and each eV higher adds the charge × 1 eV, so a negative energy needn't mean that the metal dissolves. A charge is the whole cell's, and needn't be the guest's oxidation state. Its images are corrected by Kumagai and Oba's scheme. Charges from 0 to +1 were tried. A learned potential relaxed over 100 starts in a cell, in its voids and its bonds, and at each charge r²SCAN relaxed the lowest few and some others. The guest replaces no atom, so a slow reaction with the film could end lower. A charge has values only if r²SCAN leaves no loose electron, hole or spin in the film in at least half of the cells, though the film's own bonds may take up or give a pair of electrons. A level under 0 or over the gap lies in a band. Two of the film's atoms count as bonded up to 0.33 Å over their covalent radii's sum, unless both are Si, Ge, B or P and they share two or more N, O or C neighbours. A bond is listed as broken or made only if their distance also changes by over 0.5 Å, and a metal's contacts with metals, Si or Ge aren't listed.", "stablest_charge_at_mid-gap": {"r²SCAN": "+1", "r²SCAN+rVV10": "+1", "PBEsol": "+1", "HSE06": "+1", "DD-PBE0": "+1"}, "its_mean_energy_of_solution_eV": {"from_its_crystal": {"r²SCAN": -2.22, "r²SCAN+rVV10": -2.6, "PBEsol": -2.05}, "from_the_free_atom": {"r²SCAN": -2.89, "r²SCAN+rVV10": -3.36, "PBEsol": -2.83, "HSE06": -2.79, "DD-PBE0": -3.22}}, "references'_moments_μB": {"the_free_atom": 1.0}, "methods_agree_on": {"the_sign_from_its_crystal": true, "the_sign_from_the_free_atom": true}, "by_charge": {"+1": {"mean_from_its_crystal_eV": {"r²SCAN": -2.22, "r²SCAN+rVV10": -2.6, "PBEsol": -2.05}, "mean_from_the_free_atom_eV": {"r²SCAN": -2.89, "r²SCAN+rVV10": -3.36, "PBEsol": -2.83, "HSE06": -2.79, "DD-PBE0": -3.22}, "r²SCAN_lowest_sites": {"cell 1": {"from_its_crystal_eV": -1.71, "charge_correction_in_that_eV": 0.46, "film's_bonds_changed": "none", "neighbours_Å": "O 2.81, O 2.88, O 2.91, O 2.96, O 2.99, O 3.05, O 3.29, O 3.31, O 3.44", "guest's_Bader_charge_e": 0.9, "cell's_moment_μB": 0, "atoms_within_3.6_Å_of_the_guest_xyz": "O -2.55 -0.75 0.92; O 1.94 1.50 -1.51; O 2.41 -1.62 0.07; O 0.87 -1.82 2.16; O -1.85 -1.86 -1.44; O 1.52 2.52 0.80; O -1.83 1.25 2.44; O -0.47 1.56 -2.87; Si -3.05 -1.23 -0.57; Si 0.80 2.40 -2.30; O 1.70 -1.68 -2.47; Si 2.70 2.20 -0.25; O 0.12 3.34 -1.15; Si 2.07 -2.57 1.34"}, "cell 2": {"from_its_crystal_eV": -2.72, "charge_correction_in_that_eV": 0.46, "film's_bonds_changed": "none", "neighbours_Å": "O 3.08, O 3.10, O 3.11, O 3.19, O 3.24, O 3.34, O 3.34, O 3.47, O 3.52, O 3.59, O 3.68", "guest's_Bader_charge_e": 0.92, "cell's_moment_μB": 0, "atoms_within_3.6_Å_of_the_guest_xyz": "O -0.11 -2.75 -1.37; O 0.60 3.03 0.19; O -1.38 2.18 1.74; O -3.17 -0.36 -0.01; O 0.57 -0.88 3.07; O 2.61 0.55 2.01; O -0.35 -0.79 -3.23; O -1.05 1.68 -2.85; O 2.58 -0.60 -2.32; O 1.56 1.77 -2.71"}}}}, "charges_with_no_value": {"0": "In r²SCAN an electron lies in the film, away from the guest, in most or all of the cells."}, "run_times": ["the guest's starting places, by geometry alone, 2 runs: 13 to 15 s each on 4 vCPUs (AMD EPYC 9755).", "relaxations with a learned potential, and not DFT, 8 runs (121 atoms): 3 to 36 s each on one shared H100.", "relaxations at each charge, in r²SCAN at the searches' cutoff, in our DFT code, 2 runs (121 atoms): 30 s each on one H100.", "single points in r²SCAN, then r²SCAN+rVV10, then PBEsol, with the search for lower states, in our DFT code, 4 runs (120 to 121 atoms): 51 to 87 s each on 8 vCPUs (AMD EPYC, AMD EPYC 9755).", "single points in HSE06, then DD-PBE0, with the search for lower states, in our DFT code, 2 runs (120 atoms): 13 to 21 s each on one H200.", "single points in HSE06, then DD-PBE0, with the search for lower states, in our DFT code, 2 runs (121 atoms): 14 to 19 s each on one H100.", "relaxations of the film with the guest taken out, in r²SCAN at the searches' cutoff, in our DFT code, 2 runs (120 atoms): 31 to 75 s each on 4 vCPUs (AMD EPYC 9755).", "the free atom in r²SCAN, in our DFT code (1 atoms): 30 s on 8 vCPUs (AMD EPYC).", "the free atom in r²SCAN+rVV10, in our DFT code (1 atoms): 37 s on 8 vCPUs (AMD EPYC).", "the free atom in PBEsol, in our DFT code (1 atoms): 22 s on 8 vCPUs (AMD EPYC).", "the free atom in HSE06, in our DFT code (1 atoms): 32 s on 8 vCPUs (AMD EPYC).", "the free atom in DD-PBE0, in our DFT code (1 atoms): 127 s on 8 vCPUs (AMD EPYC 9755).", "the guest's own crystal, relaxed in r²SCAN, in our DFT code (1 atoms): 26 s on 8 vCPUs (AMD EPYC).", "the guest's own crystal, relaxed in r²SCAN+rVV10, in our DFT code (1 atoms): 19 s on 8 vCPUs (AMD EPYC).", "the guest's own crystal, relaxed in PBEsol, in our DFT code (1 atoms): 12 s on 8 vCPUs (AMD EPYC)."]}